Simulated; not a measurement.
{"formula": "Rb3Ce3USe8", "space_group": "R-3m", "property": "electric field gradients and quadrupole couplings", "method": {"name": "r²SCAN+rVV10", "program": "dft", "known_error": "In our tests on 74 crystals, none a known magnet or with a U, 83 quadrupole couplings lay typically 10% from the measured ones, but small ones can be far off, and in four salts with nearly degenerate d orbitals Fe's Mössbauer splittings were mostly 1.6 to 3 times too large."}, "notes": ["The gradients are for atoms at rest. Vzz is the tensor's principal value of largest size. A coupling is the size of eQVzz/h, for the isotope's tabulated quadrupole moment Q (Stone, IAEA, INDC(NDS)-0833, 2021). A site's number counts its element's sites in the structure's order.", "Spin–orbit coupling is left out, which can move the gradients at and beside Ce and U. In our tests it moved some heavy elements' by next to nothing, and Bi's in Bi₂Se₃ by over half.", "The remaining notes are on the crystal's structure and ground state.", "r²SCAN leaves the 4f electron of trivalent Ce at the Fermi level, which can make an insulator a metal. A partly filled 4f shell has several states in r²SCAN, and a calculation can end in one that is up to 0.1 eV per atom above the lowest.", "A partly filled 5f shell has several states in r²SCAN, and a calculation can end in one that is up to 0.1 eV per atom above the lowest, with another gap and another ranking of the magnetic orders.", "The ground state's moments on uranium are the spins alone, without the orbital moments that spin–orbit coupling brings. The real moments on uranium, and their order, may be quite different, or they may vanish.", "r²SCAN puts the filled 5f levels of uranium too high and the empty ones too low, so the real gap may be much wider than r²SCAN's.", "r²SCAN+rVV10 can choose the wrong magnetic order, or give one to a crystal that really has none."], "caution": "The crystal's structure or ground state is in some doubt; see the notes after the results.", "structure": {"cell": {"a": 8.676, "c": 23.89}, "sites": [["Rb", "9d", 0.5, 0, 0.5], ["Ce", "9e", 0.5, 0, 0], ["U", "3a", 0, 0, 0], ["Se", "6c", 0, 0, 0.2659], ["Se", "18h", 0.1603, 0.8397, 0.0649]], "relaxed_in": "r²SCAN+rVV10", "starting_structure": "a calculated one from the Alexandria database"}, "values": {"sites": {"Rb": {"Vzz_1e21_V_per_m2": -4.16, "asymmetry": 0.24, "Vzz_axis": "along c", "isotope": "87Rb", "quadrupole_coupling_size_MHz": 13.4, "highest_NQR_line_MHz": 6.78}, "Ce": {"Vzz_1e21_V_per_m2": null}, "U": {"Vzz_1e21_V_per_m2": null}, "Se1": {"Vzz_1e21_V_per_m2": 1.48, "asymmetry": 0.07}, "Se2": {"Vzz_1e21_V_per_m2": -0.96, "asymmetry": 0.36}}}, "ground_state": {"method": "r²SCAN+rVV10", "program": "dft", "energy_above_hull_meV_per_atom": null, "magnetic_order": "ferromagnetic", "kind_of_order_is_decided_in_this_method": false}, "notes_on_the_results": {"notes": ["In 10²¹ V/m², Vzz comes out as +4.73 (asymmetry 0.12) at Ce and +8.66 (asymmetry 0.28) at U. That isn't given as a value, since the f shell may be partly filled, and this calculation can't be relied on for which of its orbitals are filled.", "The gradients are those of the magnetic state, whose order, uneven filling of the orbitals or slight distortion can give a site a gradient or an asymmetry that the structure's symmetry forbids. Where it makes a site's atoms differ, the largest is given. Vzz runs from +4.53 to +4.73 at Ce and from −0.96 to −0.84 at Se2. An NQR line leaves out the hyperfine field of that order, which would split it.", "The remaining notes are on the crystal's structure and ground state.", "The magnetic order is undecided, since the lowest states are too close to rank with confidence.", "An order of the f orbitals strains the crystal by up to 0.2%, which is averaged out in the structure that is given.", "The f electrons can settle in several states here, and a plain start needn't reach the lowest. So after a first relaxation and search of the magnetic orders, the DFT code searched for it, on coarse settings and with no symmetry imposed. The r²SCAN+rVV10 structure and order were then found again, starting from that search's orbitals, which may have less symmetry than the structure that is given. A lower state may still exist, as in a larger cell. The crystal isn't compared with competing phases, since their orbitals weren't searched in that way. The ground state wasn't run with spin–orbit coupling, since such a run can't be started from chosen orbitals here."]}, "run_times": {"this_property": ["r²SCAN+rVV10 single point with electric field gradients (15 atoms, 80 k-points, spin-polarised): 37 min on 4 vCPUs (Intel Xeon)."]}}